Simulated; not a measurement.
{"formula": "Na5Co2S4Br", "space_group": "I4mm", "property": "lattice thermal conductivity", "of": {"temperature_K": 300}, "method": {"name": "the phonons' Boltzmann equation with three-phonon, four-phonon and isotope scattering but none by spins, and wave-like tunnelling between branches, on forces from r²SCAN", "program": "The DFT code, phono3py 4.13 and FourPhonon 1.3, with our own scripts for the force constants", "known_error": "In our test of r²SCAN near 300 K on 44 crystals that are bonded in three dimensions, it lay typically 13% above single crystals' measured values and 50% above polycrystals', and one in ten was off by a factor of 2. None of those was a metal or a magnet, or held hydrogen."}, "notes": ["The crystal is taken as perfectly ordered, and any mixing of its elements on one kind of site, as in a solid solution, would usually lower the conductivity, and greatly if their masses differ widely.", "The conductivity is a mean over directions, for the perfect lattice as it is at 0 K, whether or not that survives to this temperature.", "The force constants were fitted to the forces in 118 randomly displaced supercells, with Born charges found by perturbation theory with PBEsol+U, on the crystal as relaxed in that, with a U of 3.32 eV on Co.", "The forces are those of the antiferromagnetic state that was calculated, at 0 K. Heat that the spins carry is left out, and so is their scattering of phonons. That scattering would lower the lattice's part, above all where the spins are disordered. In our test at 300 K, MnF₂, MnO and MnTe, and NiO and Fe₂O₃ with a U, came out at 0.7 to 1.4 times their measured conductivities, but Cr₂O₃ at 3.4 times.", "The strongest bonds set the cubic forces' share, which says little of a loosely held atom.", "The carriers' medians are weighted by the heat that each mode carries, and that of the free path needn't be the product of the other two. These medians follow whichever modes still carry the heat, so more scattering can raise them.", "Branches are counted from the lowest at each wavevector.", "The phonons' mesh has 882 wavevectors, and a listed mode's share of the heat is that of all its equivalent wavevectors together. The modes nearest Γ also stand for the longer waves that the mesh misses, so their shares, and those of the lowest frequencies, depend on the mesh.", "Tunnelling between branches is in the conductivity, and is left out of the shares of the heat and of the medians.", "An element's sites are numbered in the order in which the structure lists them.", "The heat capacity and the diffusivity too are the vibrations' alone.", "Wavevectors q are in the reciprocal axes of the conventional cell.", "The remaining notes are on the crystal's structure and ground state.", "r²SCAN can choose the wrong magnetic order, or give one to a crystal that really has none."], "caution": "The crystal's structure or ground state is in some doubt; see the notes after the results.", "values": {"conductivity_W_per_m_K": 1.5, "conductivity_by_axis_W_per_m_K": {"a": 1.2, "b": 1.2, "c": 2.0}, "isotopically_pure_conductivity_W_per_m_K": 1.5, "conductivity_in_100_nm_grains_W_per_m_K": 1.2, "conductivity_by_axis_within_one_100_nm_grain_W_per_m_K": {"a": 0.95, "b": 0.95, "c": 1.7}, "frequency_below_which_heat_is_carried_in_100_nm_grains_cm-1": {"50%": 55, "90%": 154}, "percent_of_heat_by_the_lowest_three_branches_in_100_nm_grains": 55, "lattice_thermal_diffusivity_mm2_per_s": 0.83, "isochoric_heat_capacity_MJ_per_m3_K": 1.81, "heat_carriers": {"median_free_path_nm": 14, "median_speed_km_per_s": 2.3, "median_lifetime_ps": 5.5, "percent_of_heat_capacity_that_carries_half_the_heat": 0.73}, "frequency_below_which_heat_is_carried_cm-1": {"50%": 41, "90%": 131}, "percent_of_heat_by_frequency_cm-1": {"0 to 20": 18, "20 to 40": 30, "40 to 60": 16, "60 to 80": 6, "80 to 100": 11, "100 to 120": 7, "120 to 140": 4, "140 to 160": 1, "160 to 180": 1, "180 to 200": 1, "over 200": 5}, "percent_of_heat_by_branch": {"1": 23, "2": 22, "3": 20, "4": 3, "5": 5, "6": 6, "7 to 36": 20}, "modes_that_carry_the_most_heat": [{"branch": 1, "at": "q = (1/7, 0, 0)", "equivalent_wavevectors": 4, "frequency_cm-1": 12, "speed_km_per_s": 2.3, "lifetime_ps": 140, "percent_of_heat": 7.6}, {"branch": 3, "at": "q = (0, 0, 1/9)", "equivalent_wavevectors": 2, "frequency_cm-1": 28, "speed_km_per_s": 4.6, "lifetime_ps": 28, "percent_of_heat": 3.6}, {"branch": 3, "at": "q = (1/7, 0, 1/9)", "equivalent_wavevectors": 8, "frequency_cm-1": 35, "speed_km_per_s": 4.2, "lifetime_ps": 10, "percent_of_heat": 3.4}, {"branch": 1, "at": "q = (1/7, 0, 1/9)", "equivalent_wavevectors": 8, "frequency_cm-1": 19, "speed_km_per_s": 2.3, "lifetime_ps": 29, "percent_of_heat": 3.0}, {"branch": 2, "at": "q = (1/7, 0, 1/9)", "equivalent_wavevectors": 8, "frequency_cm-1": 21, "speed_km_per_s": 2.6, "lifetime_ps": 22, "percent_of_heat": 2.8}, {"branch": 3, "at": "q = (1/7, 0, 0)", "equivalent_wavevectors": 4, "frequency_cm-1": 24, "speed_km_per_s": 4.5, "lifetime_ps": 13, "percent_of_heat": 2.7}, {"branch": 2, "at": "q = (1/7, 0, 0)", "equivalent_wavevectors": 4, "frequency_cm-1": 13, "speed_km_per_s": 2.4, "lifetime_ps": 48, "percent_of_heat": 2.7}, {"branch": 2, "at": "q = (1/7, 1/7, 1/9)", "equivalent_wavevectors": 8, "frequency_cm-1": 24, "speed_km_per_s": 2.4, "lifetime_ps": 26, "percent_of_heat": 2.5}], "heat_capacity_weighted_anharmonic_linewidth_percent_of_frequency": 4.0, "cubic_forces_at_classical_thermal_displacements_percent_of_harmonic": 26, "four_phonon_percent_of_heat_carrying_phonons_scattering": 13, "tunnelling_percent_of_conductivity": 15}, "structure": {"cell": {"a": 9.079, "c": 6.223}, "sites": [["Na", "2a", 0, 0, 0], ["Na", "8c", 0.2156, 0.2156, 0.3616], ["Co", "4b", 0, 0.5, 0.3076], ["S", "8d", 0.3113, 0, 0.0577], ["Br", "2a", 0, 0, 0.5333]], "relaxed_in": "r²SCAN", "starting_structure": "a calculated one from the Open Quantum Materials Database"}, "ground_state": {"method": "r²SCAN", "program": "dft", "energy_above_hull_meV_per_atom": 0, "magnetic_order": "antiferromagnetic"}, "notes_on_the_results": {"notes": ["The conductivity would be 14% higher without four-phonon scattering, and unchanged in the relaxation-time approximation.", "Our own correction for the longest sound waves, which phono3py's mesh samples poorly, gives 12% of the conductivity.", "The grains' walls are taken to scatter every phonon. The conductivity in grains includes 0.23 W/(m K) of tunnelling, which was calculated again with the walls' scattering added to the modes' widths. The values by axis within one grain include tunnelling.", "Tunnelling isn't calculated again for the mean values without four-phonon scattering and with one isotope of each element, but is held at 0.23 W/(m K).", "By the fitted force constants, the lowest optical mode at Γ is 80 cm⁻¹, moving the atoms mostly perpendicular to c, with 75% of its kinetic energy on Br and 14% on Co; and the lowest mode of the waves that double the cell, at q = (1/2, 1/2, 0), is 32 cm⁻¹, with 43% of its kinetic energy on Br and 37% on Na (37% on Na2). Under 40 cm⁻¹ the fit can be off by tens of cm⁻¹, and can hide a weak instability. A mode can be low because its atoms are heavy, so these shares needn't show which atom is held most loosely.", "A separate calculation of its harmonic spectrum, by frozen waves, found no imaginary mode at its own wavevectors.", "The remaining notes are on the crystal's structure and ground state.", "Without a U, the gap in r²SCAN of a compound with moments on an open d shell can be several times too narrow."]}, "run_times": {"this_property": ["Drawing of randomly displaced supercells: 2 s on 4 vCPUs (AMD EPYC).", "r²SCAN single point, 122 runs (spin-polarised): from 13 s (36 atoms, 9 k-points) to 52 s (36 atoms, 36 k-points) on 16 vCPUs (AMD EPYC), summing to 47 min.", "PBEsol+U single point, 5 runs (12 atoms, spin-polarised): from 9 s (3×3×3 k-mesh, light settings) to 34 s (160 k-points) on 4 vCPUs (AMD EPYC), summing to 77 s.", "PBEsol+U search for the lowest filling of the orbitals, 2 runs (12 atoms, 3×3×3 k-mesh, spin-polarised, light settings): 11 to 28 s each on 4 vCPUs (AMD EPYC).", "PBEsol+U relaxation (12 atoms, 32 k-points, spin-polarised, 5 steps): 24 s on 4 vCPUs (AMD EPYC).", "PBEsol+U single point with band energies (12 atoms, 160 k-points, bands at 51 k-points, spin-polarised): 14 s on 16 vCPUs (AMD EPYC).", "PBEsol+U single point with band energies, 2 runs (12 atoms, 160 k-points, spin-polarised): 35 s (bands at 17 k-points) and 39 s (bands at 26 k-points) on 4 vCPUs (AMD EPYC).", "PBEsol+U DFPT permittivity and Born charges with their ground state (12 atoms, 81 k-points, further k-points of its own for the field's response, spin-polarised): 48 s on 16 vCPUs (AMD EPYC).", "phono3py and FourPhonon, phonon Boltzmann transport with three-phonon scattering and randomly sampled four-phonon processes, after a fit of force constants to given forces (12 atoms, 882 three-phonon q-points): 5.4 min on 16 vCPUs (AMD EPYC).", "Together these used 14 vCPU-hours."]}}